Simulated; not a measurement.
{"material": "amorphous Ga₀.₆Si₀.₄O₁.₄₆N₀.₁₆ on 4H-SiC", "family": "amorphous insulators on GaN and silicon carbide", "design": {"channel": "4H-SiC", "host": "Ga", "guest": "Si", "share": 0.4, "nitrogen": 0.1}, "what": "one cell of amorphous Ga₀.₆Si₀.₄O₁.₄₆N₀.₁₆", "formula": "Ga27N7O66Si18", "method": "Quenched from the melt with the learned potential PET-MAD, which also gave the vibrations, and relaxed with its cell in r²SCAN (our DFT code). The gap with vibrations is from one snapshot, so its difference from the gap at rest is noisy. A gap is at Γ. It passes over one filled level for every 20 anions, and up to as many empty ones that are spread over fewer than ten atoms. The optical permittivity is from r²SCAN in VASP.", "check_against_measurements": {"summary": "Barriers for holes were compared with 18 photoemission values from three groups, mostly of simple oxides on GaN. A change of insulator within one group's values was 0.63 eV off, against 1.03 eV for predicting no change, but among the metal oxides alone it was hardly better than predicting no change. Barriers for electrons failed the same check (1.6 eV off, no better than no change), and oxynitrides, the interface's own dipole and the other properties are unchecked.", "properties": {"barrier for holes": {"bar": "missed, with an error in a change of 0.63 eV, where 0.5 was allowed and predicting no change gives 1.03", "least_change_taken_as_resolved": "0.65 eV"}}, "failed": {"barrier for electrons": "an error in a change of 1.63 eV, against a bar of 0.50 and 1.60 for predicting no change"}}, "known_limit": "Against 12 measured cases on GaN and SiC, ten of this method's conduction edges were within about 0.8 eV, as often high as low. MgO's was about 3 eV too low, and that of an oxide of Al and Ti 1.5 eV too high. So a change in the barrier for electrons between insulators was no better than predicting none.", "caveats": ["By our own rule, a cell is partly crystallised if its cations' strongest Bragg peak is over half a perfect crystal's. Glassy ones have 0.15 to 0.4 of it, and some lie between.", "The hybrid's gaps of these glasses can miss those of real films by about 2 eV either way. Silica's is 9.9 eV against a measured 8.9 (Afanas'ev and Stesmans, 2000), and MgO's barriers on GaN are 2.3 eV for holes and 0.1 for electrons, against a measured 1.2 and 2.8 (Supardan and colleagues, 2019)."], "quench_ps": 13.8, "partly_crystallised": false, "density_g_cm3": 3.385, "optical_permittivity_zz": 2.751, "gap_ev": {"r2scan": 3.159, "hse06": 4.173, "dielectric_dependent_pbe0": 6.004, "dielectric_dependent_pbe0_with_vibrations": 5.952}, "cations": {"Ga": {"anions_around": 3.778, "median_bond_angstrom": 1.878}, "Si": {"anions_around": 4.056, "median_bond_angstrom": 1.627}}, "largest_force_left_ev_angstrom": 0.05, "structure_from_learned_potential": {"lattice_angstrom": [[12.141, 0.0, 0.0], [0.0, 12.141, 0.0], [0.0, 0.0, 12.141]], "sites_fractional": [["O", 0.5724, 0.1465, 0.4132], ["Ga", 0.9209, 0.825, 0.536], ["Si", 0.9667, 0.1646, 0.005], ["Ga", 0.0461, 0.3432, 0.4457], ["Si", 0.1032, 0.6606, 0.6367], ["O", 0.0574, 0.7648, 0.2739], ["O", 0.7687, 0.5036, 0.6101], ["O", 0.7736, 0.921, 0.873], ["O", 0.0291, 0.1491, 0.1258], ["Si", 0.6734, 0.5737, 0.2945], ["O", 0.5853, 0.9296, 0.3646], ["Ga", 0.2279, 0.7343, 0.034], ["O", 0.1868, 0.7927, 0.8876], ["N", 0.4153, 0.049, 0.2711], ["Si", 0.6625, 0.6964, 0.9116], ["Ga", 0.6302, 0.5342, 0.5396], ["O", 0.404, 0.3245, 0.41], ["Ga", 0.7764, 0.3761, 0.1889], ["N", 0.4642, 0.1236, 0.6925], ["Si", 0.8121, 0.1303, 0.7005], ["O", 0.4562, 0.2122, 0.1138], ["O", 0.7775, 0.7046, 0.839], ["O", 0.1693, 0.4982, 0.9304], ["O", 0.9384, 0.087, 0.7243], ["O", 0.2563, 0.2194, 0.2297], ["O", 0.4088, 0.5101, 0.8052], ["Si", 0.9086, 0.4135, 0.9926], ["O", 0.0994, 0.7862, 0.6903], ["Si", 0.3025, 0.365, 0.4879], ["N", 0.599, 0.5686, 0.9238], ["O", 0.1857, 0.386, 0.7496], ["O", 0.2625, 0.2552, 0.557], ["Si", 0.1326, 0.5028, 0.0586], ["O", 0.288, 0.0624, 0.1037], ["O", 0.6024, 0.5538, 0.1826], ["O", 0.9149, 0.6759, 0.1355], ["O", 0.6885, 0.7503, 0.0296], ["O", 0.8404, 0.8462, 0.6786], ["Ga", 0.7858, 0.7422, 0.1431], ["Si", 0.1501, 0.1883, 0.5841], ["O", 0.0984, 0.9699, 0.8105], ["O", 0.1656, 0.6388, 0.5208], ["Si", 0.3655, 0.1489, 0.1835], ["Ga", 0.255, 0.2958, 0.8745], ["Ga", 0.7079, 0.8483, 0.3394], ["O", 0.7974, 0.4598, 0.0537], ["Ga", 0.6364, 0.949, 0.1176], ["Ga", 0.9106, 0.545, 0.5879], ["Si", 0.5342, 0.7455, 0.7043], ["O", 0.7257, 0.7008, 0.2833], ["O", 0.4026, 0.7596, 0.7075], ["O", 0.9353, 0.4439, 0.8665], ["O", 0.7546, 0.8873, 0.194], ["Ga", 0.4326, 0.5608, 0.9509], ["O", 0.6168, 0.3767, 0.5336], ["O", 0.9641, 0.8088, 0.8589], ["Ga", 0.7144, 0.9081, 0.6012], ["Ga", 0.0734, 0.4705, 0.8137], ["O", 0.213, 0.426, 0.1327], ["O", 0.0536, 0.1591, 0.903], ["O", 0.2681, 0.8349, 0.1476], ["O", 0.1414, 0.0843, 0.5021], ["Ga", 0.1841, 0.3563, 0.2597], ["Ga", 0.1598, 0.8624, 0.2519], ["O", 0.8173, 0.2519, 0.6496], ["Ga", 0.1607, 0.0983, 0.1872], ["Ga", 0.4166, 0.4921, 0.211], ["N", 0.131, 0.6389, 0.0964], ["O", 0.1519, 0.1491, 0.7125], ["O", 0.6473, 0.3306, 0.1094], ["O", 0.9531, 0.0955, 0.3776], ["Si", 0.5462, 0.0512, 0.3243], ["O", 0.5915, 0.8307, 0.6224], ["Si", 0.0322, 0.6586, 0.1965], ["O", 0.9012, 0.2787, 0.0025], ["Ga", 0.2926, 0.4858, 0.7051], ["Ga", 0.3848, 0.9388, 0.1598], ["N", 0.1366, 0.9995, 0.2987], ["O", 0.9812, 0.4755, 0.4765], ["O", 0.5754, 0.7611, 0.8314], ["O", 0.8125, 0.2373, 0.2195], ["O", 0.8814, 0.0634, 0.9914], ["Ga", 0.1087, 0.5517, 0.4151], ["O", 0.4545, 0.4579, 0.0537], ["Ga", 0.9411, 0.1891, 0.264], ["Ga", 0.5642, 0.5042, 0.7819], ["O", 0.3485, 0.6852, 0.9511], ["Ga", 0.301, 0.7175, 0.8054], ["N", 0.1939, 0.4123, 0.407], ["Ga", 0.6167, 0.4714, 0.0509], ["O", 0.0468, 0.5555, 0.2799], ["O", 0.5049, 0.8874, 0.0931], ["O", 0.7547, 0.1329, 0.8238], ["O", 0.0423, 0.2634, 0.5675], ["Ga", 0.7182, 0.3574, 0.654], ["O", 0.0215, 0.9104, 0.4758], ["O", 0.0255, 0.5596, 0.6961], ["Si", 0.0585, 0.0225, 0.4158], ["O", 0.7818, 0.8516, 0.4722], ["O", 0.626, 0.3737, 0.7672], ["O", 0.9656, 0.6857, 0.5606], ["O", 0.7643, 0.4766, 0.2997], ["Si", 0.0844, 0.8398, 0.8118], ["O", 0.6654, 0.063, 0.0103], ["O", 0.6014, 0.5856, 0.4067], ["Ga", 0.5297, 0.2753, 0.4667], ["O", 0.6265, 0.0769, 0.2141], ["O", 0.7395, 0.0508, 0.623], ["Ga", 0.6052, 0.1884, 0.1107], ["O", 0.0422, 0.2977, 0.2997], ["O", 0.3511, 0.4544, 0.5739], ["O", 0.5699, 0.6126, 0.6642], ["Si", 0.7679, 0.046, 0.9225], ["O", 0.2168, 0.6203, 0.7231], ["Si", 0.8396, 0.8201, 0.8121], ["Si", 0.0565, 0.0927, 0.7853], ["O", 0.0095, 0.4506, 0.0719], ["N", 0.4886, 0.1866, 0.6331]]}, "structure_after_r2scan": {"lattice_angstrom": [[12.058, 0.047, -0.235], [0.047, 12.035, -0.081], [-0.235, -0.081, 11.979]], "sites_fractional": [["O", 0.5804, 0.1516, 0.4112], ["Ga", 0.9254, 0.8288, 0.5488], ["Si", 0.9707, 0.1501, 0.0137], ["Ga", 0.0474, 0.3874, 0.4365], ["Si", 0.091, 0.656, 0.6428], ["O", 0.0495, 0.7933, 0.2072], ["O", 0.7581, 0.5197, 0.617], ["O", 0.7606, 0.9257, 0.8672], ["O", 0.0342, 0.129, 0.1359], ["Si", 0.6723, 0.5782, 0.2873], ["O", 0.5976, 0.9313, 0.3722], ["Ga", 0.2261, 0.7323, 0.0443], ["O", 0.1866, 0.8036, 0.8965], ["N", 0.4194, 0.0412, 0.2755], ["Si", 0.6623, 0.705, 0.9096], ["Ga", 0.623, 0.5433, 0.5325], ["O", 0.3994, 0.3246, 0.4094], ["Ga", 0.7754, 0.366, 0.196], ["N", 0.4738, 0.1385, 0.7037], ["Si", 0.8065, 0.1358, 0.7018], ["O", 0.4448, 0.2081, 0.12], ["O", 0.78, 0.7096, 0.8436], ["O", 0.1694, 0.4608, 0.9322], ["O", 0.9331, 0.089, 0.7262], ["O", 0.2492, 0.2024, 0.2377], ["O", 0.4069, 0.5192, 0.8026], ["Si", 0.9108, 0.3992, 0.9968], ["O", 0.0851, 0.7841, 0.6973], ["Si", 0.3029, 0.3756, 0.4869], ["N", 0.6031, 0.5756, 0.9207], ["O", 0.1873, 0.3921, 0.7377], ["O", 0.261, 0.268, 0.5564], ["Si", 0.1361, 0.4879, 0.0601], ["O", 0.2826, 0.0446, 0.1087], ["O", 0.6111, 0.5688, 0.1652], ["O", 0.904, 0.6571, 0.1148], ["O", 0.6861, 0.7689, 0.0275], ["O", 0.8376, 0.8482, 0.6817], ["Ga", 0.7893, 0.7431, 0.1413], ["Si", 0.1449, 0.2058, 0.581], ["O", 0.1078, 0.9765, 0.7942], ["O", 0.1609, 0.6153, 0.5386], ["Si", 0.3582, 0.1366, 0.1882], ["Ga", 0.2649, 0.3106, 0.8704], ["Ga", 0.7187, 0.8501, 0.3381], ["O", 0.7969, 0.4448, 0.0537], ["Ga", 0.6376, 0.9423, 0.1106], ["Ga", 0.9018, 0.545, 0.5777], ["Si", 0.5247, 0.753, 0.699], ["O", 0.7371, 0.7012, 0.2842], ["O", 0.3922, 0.7676, 0.7079], ["O", 0.9348, 0.426, 0.8688], ["O", 0.7611, 0.8894, 0.1947], ["Ga", 0.4402, 0.5681, 0.951], ["O", 0.6138, 0.3858, 0.5289], ["O", 0.9635, 0.8306, 0.8692], ["Ga", 0.7086, 0.9102, 0.5965], ["Ga", 0.0681, 0.4582, 0.8086], ["O", 0.2245, 0.4202, 0.14], ["O", 0.0551, 0.1502, 0.9113], ["O", 0.2788, 0.8149, 0.1645], ["O", 0.1442, 0.0892, 0.5135], ["Ga", 0.1886, 0.3453, 0.2643], ["Ga", 0.1782, 0.81, 0.2976], ["O", 0.8126, 0.257, 0.65], ["Ga", 0.1599, 0.0576, 0.2029], ["Ga", 0.4261, 0.4264, 0.1872], ["N", 0.1269, 0.6264, 0.0815], ["O", 0.1385, 0.1737, 0.7142], ["O", 0.641, 0.3262, 0.1152], ["O", 0.9699, 0.0766, 0.3694], ["Si", 0.5525, 0.0499, 0.3255], ["O", 0.5829, 0.8366, 0.6174], ["Si", 0.0267, 0.6644, 0.1771], ["O", 0.9035, 0.2651, 0.013], ["Ga", 0.287, 0.4988, 0.6978], ["Ga", 0.3845, 0.9235, 0.1688], ["N", 0.1619, 0.966, 0.3225], ["O", 0.9257, 0.4648, 0.459], ["O", 0.5728, 0.7685, 0.8273], ["O", 0.8182, 0.2299, 0.2306], ["O", 0.8792, 0.0538, 0.9937], ["Ga", 0.1673, 0.6121, 0.3836], ["O", 0.4652, 0.4473, 0.0335], ["Ga", 0.9529, 0.1871, 0.2738], ["Ga", 0.5595, 0.5109, 0.7756], ["O", 0.3471, 0.6857, 0.9571], ["Ga", 0.2981, 0.7266, 0.8122], ["N", 0.2003, 0.4344, 0.3997], ["Ga", 0.629, 0.471, 0.0442], ["O", 0.0449, 0.5846, 0.2852], ["O", 0.5025, 0.8864, 0.091], ["O", 0.7521, 0.1418, 0.8263], ["O", 0.0437, 0.2851, 0.5467], ["Ga", 0.7193, 0.3698, 0.6523], ["O", 0.0336, 0.9044, 0.4937], ["O", 0.0128, 0.5553, 0.7], ["Si", 0.0755, 0.0094, 0.4244], ["O", 0.7878, 0.8544, 0.4757], ["O", 0.6251, 0.3804, 0.7636], ["O", 0.9636, 0.6846, 0.5608], ["O", 0.7508, 0.4704, 0.3011], ["Si", 0.0833, 0.8491, 0.816], ["O", 0.6593, 0.0643, 0.0074], ["O", 0.5979, 0.5972, 0.3972], ["Ga", 0.5301, 0.2791, 0.4623], ["O", 0.627, 0.0727, 0.2128], ["O", 0.7314, 0.0541, 0.6237], ["Ga", 0.5962, 0.1836, 0.1104], ["O", 0.0447, 0.306, 0.2985], ["O", 0.3603, 0.4632, 0.5751], ["O", 0.5583, 0.6201, 0.6574], ["Si", 0.7624, 0.0499, 0.9221], ["O", 0.2056, 0.6241, 0.7407], ["Si", 0.8377, 0.827, 0.8164], ["Si", 0.0563, 0.0997, 0.7837], ["O", 0.0136, 0.4368, 0.0795], ["N", 0.4899, 0.1909, 0.6326]]}, "run_times": ["r²SCAN and HSE06 on the channel's crystal in our DFT code (8 atoms): 8 s on 16 vCPUs (Intel Xeon).", "melt, quench and vibrations of the glass with PET-MAD, 6 runs (118 atoms): 1,770 to 1,941 s each on 4 vCPUs (Intel Xeon).", "r²SCAN relaxation of the glass in our DFT code, 6 runs (118 atoms): 139 to 835 s each on 16 vCPUs (AMD EPYC).", "levels of the glass in our DFT code, once with HSE06 and twice with dielectric-dependent PBE0, 6 runs (118 atoms): 294 to 612 s each on 16 vCPUs (AMD EPYC).", "melt and quench of the insulator on the channel with PET-MAD, 10 runs (292 atoms): 551 to 3,168 s each on 16 vCPUs (AMD EPYC, Intel Xeon).", "r²SCAN relaxation of the stack in our DFT code, 10 runs (388 atoms): 219 to 612 s each on 16 vCPUs (Intel Xeon)."]}